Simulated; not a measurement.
{"formula": "AuScGeS3", "space_group": "Cmcm", "property": "band gap", "method": {"name": "HSE06, without phonons or spin–orbit coupling, but for the values that name the coupling", "program": "dft", "known_error": "In our tests on 150 semiconductors to which it gave 1 to 4 eV, HSE06 missed the measured gap by 0.3 eV on average, and was up to about 1 eV too narrow in ionic ones."}, "notes": ["HSE06's band edges were sought on its k-mesh, at points where the ground state's bands lie at or near their edges, and where its own levels pointed to a narrower gap. So a place that symmetry doesn't fix is usually taken from those bands, and is only rough.", "The change that spin–orbit coupling makes to the gap is from HSE06 made self-consistent with it.", "Coordinates of k are in the reciprocal axes of the conventional cell."], "structure": {"cell": {"a": 3.738, "b": 13.53, "c": 9.896}, "sites": [["Au", "4c", 0, 0.3355, 0.25], ["Sc", "4a", 0, 0, 0], ["Ge", "4c", 0, 0.6799, 0.25], ["S", "4c", 0, 0.0563, 0.25], ["S", "8f", 0, 0.3688, 0.0187]], "relaxed_in": "r²SCAN", "starting_structure": "a calculated one from the Open Quantum Materials Database"}, "values": {"band_gap_eV": 1.14, "gap_type": "indirect", "valence_top_at": "Γ", "conduction_bottom_at": "near k = (0, 0.67, 0)", "least_direct_gap_eV": 1.35, "least_direct_gap_at": "Γ", "band_gap_with_spin_orbit_eV": 1.11, "least_direct_gap_with_spin_orbit_eV": 1.31}, "ground_state": {"method": "r²SCAN", "program": "dft", "energy_above_hull_meV_per_atom": 96, "band_gap_eV": 0.76, "band_gap_with_spin_orbit_eV": 0.72, "magnetic_order": "none"}, "run_times": {"this_property": ["HSE06 single point with band energies, 2 runs (12 atoms): 8 s (20 k-points, bands at 1 k-point) and 26 s (81 k-points, bands at 7 k-points) on 16 vCPUs (AMD EPYC).", "HSE06+SOC single point with band energies (12 atoms, 20 k-points, bands at 1 k-point): 47 s on 16 vCPUs (AMD EPYC).", "Together these used 22 vCPU-minutes."]}}